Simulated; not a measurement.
{"formula": "Ba4AlIr2O10", "space_group": "Cmc2_1", "property": "magnetic ground state among collinear orders", "method": {"name": "r²SCAN", "program": "The DFT code, and the DFT code for spin–orbit coupling, in r²SCAN's locally collinear form", "known_error": "On insulators without a U in our tests, it told rightly whether a magnet has a net moment or is an antiferromagnet in 124 of 135, missed measured ordered moments by 0.4 μB on average, and gave an order to 9 of 22 that really have none. Its competing phases and elements may have used any of our builds. Put on one zero, their energies agreed within 0.13 meV per atom in nine of ten, but about one magnetic run in fifty ended in another state."}, "notes": ["The moments are spins alone, and a site's is that within a sphere whose radius is about 0.4 of its atom's shortest bond.", "A label such as Ir1 counts that element's sites, in the structure's order.", "The values with spin–orbit coupling rest on a further run, with no atom moved and the spins started along c. All the others leave it out."], "caution": "Some of these results are doubtful; see the notes after them.", "structure": {"cell": {"a": 5.701, "b": 13.423, "c": 12.948}, "sites": [["Ba", "4a", 0, 0.0051, 0], ["Ba", "4a", 0, 0.2113, 0.2406], ["Ba", "4a", 0, 0.29, 0.522], ["Ba", "4a", 0, 0.4886, 0.7662], ["Al", "4a", 0, 0.3871, 0.0378], ["Ir", "4a", 0, 0.1313, 0.7335], ["Ir", "4a", 0, 0.246, 0.8858], ["O", "4a", 0, 0.0138, 0.2255], ["O", "4a", 0, 0.2081, 0.0322], ["O", "4a", 0, 0.2879, 0.733], ["O", "4a", 0, 0.4812, 0.5433], ["O", "8b", 0.2179, 0.3546, 0.9253], ["O", "8b", 0.2303, 0.1348, 0.8498], ["O", "8b", 0.2468, 0.3631, 0.1309]], "relaxed_in": "r²SCAN", "starting_structure": "a calculated one from the Materials Project"}, "values": {"magnetic_order": "antiferromagnetic", "kind_of_order_is_decided_in_this_method": true, "net_moment_μB_per_formula_unit": 0.0, "site_moments_μB": {"Ir1": [0.27, -0.27], "Ir2": [0.04, -0.04], "O6": [0.07, -0.07], "O7": [0.08, -0.08]}, "with_spin_orbit": {"sizes_of_spin_moments_μB": {"Ir": {"from": 0.04, "to": 0.2}}}, "without_it_on_the_same_k_points": {"sizes_of_spin_moments_μB": {"Ir": {"from": 0.04, "to": 0.28}}}, "list_of_orders": [{"order": "the ground state's order (spins opposed in all of the Ir1–Ir1 pairs at 5.71 Å, half at 7.29 Å and all at 7.37 Å)", "energy_meV_per_magnetic_atom": -4.1}, {"order": "spins opposed in all of the Ir1–Ir1 pairs at 5.71 Å, half at 7.29 Å and none at 7.37 Å", "energy_meV_per_magnetic_atom": -4.0}, {"order": "parallel spins", "energy_meV_per_magnetic_atom": 0}, {"order": "spins opposed in none of the Ir1–Ir1 pairs at 5.71 Å, none at 7.29 Å and all at 7.37 Å", "energy_meV_per_magnetic_atom": 10.2}]}, "ground_state": {"method": "r²SCAN", "program": "The DFT code, and the DFT code for spin–orbit coupling, in r²SCAN's locally collinear form", "energy_above_hull_meV_per_atom": 20}, "notes_on_the_results": {"notes": ["The two runs' gaps are 0.13 eV with the coupling and 0.12 eV without it. The gap with the coupling is given as it stands, so its difference from the ground state's own gap includes the change of PAW data. With the coupling, single spins ended up to 76° from their starting order and axis, so its changes include that.", "With spin–orbit coupling, Ir's spin density can point many ways within each atom, and r²SCAN has no unique form for that. The run with it takes the locally collinear form, which follows the spin's direction at each point. The gap and Ir's spin can depend strongly on that choice, and on the code. The projected form, which is the DFT code's default and takes only the spin along one axis, tends to give narrower gaps, and the multicollinear form wider ones. None is known to be the most accurate.", "The integral of the spin density's size, whatever its direction, is 0.99 μB per formula unit with the coupling and 0.98 without it.", "By their coarse meshes of k-points, the list's energies can be several meV off.", "Spins are opposed in all of the Ir1–Ir1 pairs at 5.70 Å and in half at 7.29 Å. The spins form (110) layers 1.4 to 3.9 Å apart, two up and two down.", "This is the lowest state found from nine collinear starts. The list's distances and energies, per magnetic atom, are from rougher runs with fewer k-points, on the structure relaxed from parallel spins. With the two compared states relaxed and with the full k-points, this state lies 9.5 meV per magnetic atom below parallel spins. The list leaves out further states, from +10.8 up. The atoms that count as magnetic here are half of the Ir.", "In r²SCAN, a gap as narrow as this crystal's is often half the real one, or less."]}}